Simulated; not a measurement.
{"material": "amorphous SiO₂", "defect": "Be in place of Si", "method": "These results are calculated by density functional theory, in the hybrid HSE06 unless a key names another functional. The film is modelled by 6 periodic cells, with no surface, which were chosen from 12 for a low energy, a wide gap and few dangling bonds. First the learned potential PET-MAD-S 1.6 quenched them from the melt at about 80 K/ps, with springs to keep hot anions from pairing. r²SCAN then aged each by keeping whichever of over 100 local disturbances lowered it, and r²SCAN+rVV10 relaxed it to zero stress. Plain r²SCAN then relaxed its atoms once more. Each site is a random Si atom of a cell. The film only relaxes about the defect, and isn't melted or annealed with it, so an impurity that was there during growth may be bonded otherwise. Our plane-wave PAW DFT code relaxed each charge at fixed volume and spin, first in r²SCAN (500 eV) from distorted starts and from the neighbouring charges' structures, and then in HSE06 (450 eV) from the best of those, at the k-point (¼, ¼, ¼), with Γ too for the band edges. Spin–orbit coupling and zero-point motion are left out. Charged cells have Kumagai and Oba's correction, and vertical levels that of Gake et al., both in our own code, with the film's dielectric constants from perturbation theory in r²SCAN, at Γ in one to three of its cells.", "known_error": "In our tests, mostly on vacancies, H and main-group guests in oxides and nitrides, a site's thermodynamic level in HSE06 moved by 0.05 eV in VASP at the same structures (root mean square), by 0.2 in a cell four times as large, and by 0.2 with 60% more starts, which moved a mean of six sites by 0.1. Most hardly moved, and a few by 1 eV or more. Those starts moved HSE06's vertical levels by 0.4 eV, and formation energies in both HSE06 and r²SCAN by 0.2, apart from two sites in Si₃N₄. Where we compared them, HSE06's gaps of such cells lay from about 1.5 eV under measured ones (SiO₂ and AlN) to about 1 over (Nb₂O₅), so whether a level near an edge is in a real film's gap isn't settled.", "check_against_measurements": "In HSE06, eleven vertical levels in amorphous oxides were 0.9 eV from measured absorption, photoemission and detrapping energies (root mean square), which misses our bar of 0.6, though an absorption also has the attraction that these leave out. The error in a change was 1.2 eV, against 2.1 for predicting none. HSE06's thermodynamic levels in two silicate glasses failed against redox potentials in melts: under 80% of pairs were in order, and changes were worse than predicting none. A melt compensates each charge and these cells don't, and the errors follow the defect's charge, by about 1 eV for each unit.", "warnings": ["Some of these results are doubtful; see the notes after them."], "definitions": "A level is the Fermi level at which two relaxed charges are equal in energy, whatever barrier lies between them. A vertical level keeps the atoms of its first charge, and has no attraction between electron and hole. Each method's edges are its own highest filled and lowest empty levels of the same cell with nothing added. They can be tail states, and they and the film's own traps can lie on the miscoordinated atoms that a fast quench leaves. U is the level at which a charge gains an electron less that at which it loses one. It is given only at sites where every carrier is on or beside the defect, and the spin on the Be changes in both steps with no bond between anions made or broken, so its mean needn't be the difference of the mean levels. A carrier counts as spread if under about half of it lies in a sphere of 15 atoms' volume. So small a cell can't hold a shallow, hydrogen-like state. A state with no unpaired electron is spin-restricted. Each method has its own state of each charge, which is the lowest that it found, except that one with a spread carrier has to be 0.7 eV lower to count, and one with a carrier trapped elsewhere 0.5 eV. Charges that weren't tried can be lower, as the film itself can trap further carriers. A bond is any contact within 0.45 Å of the covalent radii's sum that no third atom bridges at over 80°. Formation energies have the Fermi level at the method's own valence edge, and exchange atoms with hcp Be and Si. They leave out what the glass itself gained, where undoing the defect shows a gain. If the Be held all the change, its formal valence would be the charge plus 4.", "charges_tried": ["0", "−1", "−2"], "sites": 6, "levels": [{"charges": "0/−1", "above_valence_edge_in_hse06_ev": {"mean": 2.78, "standard_deviation": 0.35, "sites": 6}, "below_conduction_edge_in_hse06_ev": {"mean": 4.71, "standard_deviation": 0.37, "sites": 6}, "above_valence_edge_by_site_in_hse06_ev": [2.76, 2.36, 3.25, 2.49, 3.13, 2.68], "above_valence_edge_in_r2scan_ev": {"mean": 1.73, "standard_deviation": 0.22, "sites": 6}, "notes_on_hse06": ["At all 6 sites the spin changes on the atoms beside the Be, and hardly on the Be itself."]}, {"charges": "−1/−2", "above_valence_edge_in_hse06_ev": {"mean": 3.9, "standard_deviation": 0.17, "sites": 6}, "below_conduction_edge_in_hse06_ev": {"mean": 3.6, "standard_deviation": 0.14, "sites": 6}, "above_valence_edge_by_site_in_hse06_ev": [4.24, 3.91, 3.84, 3.8, 3.77, 3.83], "above_valence_edge_in_r2scan_ev": {"mean": 3.16, "standard_deviation": 0.11, "sites": 6}, "notes_on_hse06": ["At all 6 sites the spin changes on the atoms beside the Be, and hardly on the Be itself."]}], "vertical_levels": [{"from_charge": "0", "to_charge": "−1", "above_valence_edge_in_hse06_ev": {"mean": 7.03, "standard_deviation": 1.61, "sites": 6}, "below_conduction_edge_in_hse06_ev": {"mean": 0.46, "standard_deviation": 1.62, "sites": 6}, "above_valence_edge_by_site_in_hse06_ev": [7.78, 3.8, 8.2, 7.34, 7.62, 7.46], "notes_on_hse06": ["At 3 of the 6 sites it lies within the conduction band."]}, {"from_charge": "−1", "to_charge": "0", "above_valence_edge_in_hse06_ev": {"mean": 1.09, "standard_deviation": 0.09, "sites": 6}, "below_conduction_edge_in_hse06_ev": {"mean": 6.4, "standard_deviation": 0.12, "sites": 6}, "above_valence_edge_by_site_in_hse06_ev": [1.0, 1.12, 0.97, 1.15, 1.2, 1.13]}, {"from_charge": "−1", "to_charge": "−2", "above_valence_edge_in_hse06_ev": {"mean": 5.81, "standard_deviation": 0.24, "sites": 6}, "below_conduction_edge_in_hse06_ev": {"mean": 1.68, "standard_deviation": 0.23, "sites": 6}, "above_valence_edge_by_site_in_hse06_ev": [6.12, 5.61, 5.89, 5.5, 6.02, 5.72]}, {"from_charge": "−2", "to_charge": "−1", "above_valence_edge_in_hse06_ev": {"mean": 2.71, "standard_deviation": 0.06, "sites": 6}, "below_conduction_edge_in_hse06_ev": {"mean": 4.78, "standard_deviation": 0.04, "sites": 6}, "above_valence_edge_by_site_in_hse06_ev": [2.81, 2.71, 2.62, 2.72, 2.68, 2.73]}], "states_in_hse06": [{"charge": "0", "sites_by_where_its_carriers_lie": {"on or beside the defect": 6}, "sites_where_it_is_the_lowest_of_the_charges_tried_somewhere_in_the_gap": 6, "sites_by_unpaired_electrons": {"0": 5, "2": 1}, "sites_by_element_with_most_spin": {"O": 1}, "sites_with_a_new_bond_between_anions": {"O–O": 5}, "spin_on_the_added_Be_where_the_state_has_unpaired_electrons": {"mean": -0.02, "sites": 1}, "bonds_of_the_added_Be": {"O": {"mean_number": 3.3, "mean_length_angstrom": 1.6}}, "formation_energy_in_r2scan_ev": {"mean": 6.01, "standard_deviation": 0.23, "sites": 6}}, {"charge": "−1", "sites_by_where_its_carriers_lie": {"on or beside the defect": 6}, "sites_where_it_is_the_lowest_of_the_charges_tried_somewhere_in_the_gap": 6, "sites_by_unpaired_electrons": {"1": 6}, "sites_by_element_with_most_spin": {"O": 6}, "spin_on_the_added_Be_where_the_state_has_unpaired_electrons": {"mean": -0.01, "standard_deviation": 0.0, "sites": 6}, "bonds_of_the_added_Be": {"O": {"mean_number": 3.7, "mean_length_angstrom": 1.6}}, "formation_energy_in_r2scan_ev": {"mean": 7.74, "standard_deviation": 0.14, "sites": 6}}, {"charge": "−2", "sites_where_it_is_the_lowest_of_the_charges_tried_somewhere_in_the_gap": 6, "sites_by_unpaired_electrons": {"0": 6}, "bonds_of_the_added_Be": {"O": {"mean_number": 4.0, "mean_length_angstrom": 1.64}}, "formation_energy_in_r2scan_ev": {"mean": 10.89, "standard_deviation": 0.19, "sites": 6}}], "film": {"cells": 6, "atoms_in_a_cell": {"O": 72, "Si": 36}, "atoms_of_all_its_cells_by_number_of_bonds_in_r2scan": {"O": {"2": 432}, "Si": {"4": 216}}, "density_in_r2scan_rvv10_g_per_cm3": 2.26, "static_dielectric_constant_in_r2scan": 3.8, "electronic_dielectric_constant_in_r2scan": 2.14, "gap_in_hse06_ev": 7.49, "gap_in_r2scan_ev": 6.37, "cells_found_to_trap_one_hole_stably_with_nothing_added_in_hse06": "2 of 6", "cells_found_to_trap_one_electron_stably_with_nothing_added_in_hse06": "1 of 6"}, "notes_on_the_results": {"warnings": ["HSE06 often shares a hole between two O in silica, as at five of our six sites of Al there, where spin resonance finds it on one."]}, "run_times": ["a batch of r²SCAN relaxations in our DFT code, 85 runs (108 atoms): 15 to 732 s each on 16 vCPUs (AMD EPYC, Intel Xeon).", "a batch of r²SCAN single points in our DFT code, 6 runs (108 atoms): 9 to 12 s each on 16 vCPUs (AMD EPYC).", "a batch of HSE06 relaxations in our DFT code, 44 runs (108 atoms): 73 to 1,806 s each on 16 vCPUs (AMD EPYC).", "a batch of HSE06 single points in our DFT code, 12 runs (108 atoms): 28 to 832 s each on 16 vCPUs (AMD EPYC)."]}